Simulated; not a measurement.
{"material": "I4/m Hf₅Te₄(110) on P-6m2 NbN(10-11)", "family": "joints between two conductors", "design": {"substrate": "NbN P-6m2", "film": "Hf5Te4", "fit": 1}, "method": "One abrupt interface between two stoichiometric slabs in vacuum, at 0 K, with the film strained to the substrate. Indices are on the axes of each space group's standard setting. Each crystal was relaxed beforehand in r²SCAN+rVV10 in VASP. The learned potential PET-MAD ranked its faces and endings, and with D3 chose the arrangement, and but for magnetic metals and some other magnets set the film's thinning and inner displacements and each slab's far face, which DFT holds as they are. r²SCAN+rVV10 in our DFT code (PAW, 480 eV, dipole correction) relaxed up to 6 Å on each side of the interface, and the same atoms of each slab alone, for up to three pairs of endings. The values are those of the pair with the highest work of separation less the cost of its two cuts, which is the potential's less what the bare slabs gain in DFT.", "check_against_measurements": {"summary": "The works were compared with published values for 30 pairs. The 6 pairs of solid elements, whose values rest on estimated surface energies, were 0.27 J/m² off (root mean square), but the 24 of a metal on a carbide, nitride or boride, mostly measured as liquid drops and then raised by 28% (the median by which the solid metals' calculated surface energies exceed their liquids' measured surface tensions), were 1.3 J/m² too high on average, and their differences hardly beat predicting none (1.15 against 1.26 J/m²). The work functions of 41 faces, nearly all of elements, were 0.31 eV off, and 0.11 eV too low on average. Works between other compounds, and the distance, are unchecked. About a fifth of the library was added after this comparison: most of its magnets, ordered alloys and semimetals, every crystal of over 24 atoms, and those with Pr, Nd or a noble gas.", "properties": {"work of separation": {"bar": "missed, with an error in a change of 1.18 J/m², against a bar of 0.45 and 1.44 for predicting no change", "least_change_taken_as_resolved": "1.45 J/m²"}, "contact potential": {"bar": "missed, with an error in a change of 0.41 eV, against a bar of 0.30 and 0.82 for predicting no change", "least_change_taken_as_resolved": "0.45 eV"}}}, "warnings": ["Nothing tests whether the two crystals would react, or whether this interface could be grown. Other faces, endings or oxygen contents can give very different values."], "substrate": {"formula": "NbN", "space_group": "P-6m2", "lattice_lengths_A": [2.948, 2.948, 2.873], "face": "(10-11)", "cells_in_the_ending": 1, "outer_planes_before_relaxing": "Nb, N at 0.3 Å, Nb at 1.9 Å, N at 2.2 Å", "bare_work_function_eV": 3.6}, "film": {"formula": "Hf5Te4", "space_group": "I4/m", "lattice_lengths_A": [10.664, 10.664, 3.773], "face": "(110)", "cells_in_the_ending": 1, "outer_planes_before_relaxing": "HfTe, Te at 0.8 Å, Hf at 2.1 Å, Hf at 2.5 Å", "note": "The lattice lengths are the unstrained crystal's, and the bare levels the strained film's.", "bare_work_function_eV": 3.6}, "fit": "3 cells of Hf₅Te₄(110) on 8 of NbN(10-11), with [1-1-3] along [5-4-1-6], in 90.6 Å² and 166 atoms; the film is strained by +4.2% and +1.9% in the plane and −2.0% along its normal", "values": {"work_of_separation_J_per_m2": 2.34, "shortest_distance_across_A": 2.34, "contact_potential_eV": 0.0}, "standard_errors": {}, "definitions": {"work_of_separation_J_per_m2": "The energy to part the interface into two relaxed slabs, with the film still strained.", "shortest_distance_across_A": "The shortest distance between an atom of the substrate and one of the film.", "contact_potential_eV": "The film's work function less the substrate's, on the bare faces that join."}, "search": ["the learned potential PET-MAD, with D3's dispersion, relaxed 32 placings, and has a work of separation of 2.46 J/m² for this one", "NbN ends, before relaxing and in one cell of its face, in Nb, N at 0.3 Å, Nb at 1.9 Å, N at 2.2 Å", "Hf₅Te₄ ends, before relaxing and in one cell of its face, in HfTe, Te at 0.8 Å, Hf at 2.1 Å, Hf at 2.5 Å"], "other_endings": [], "bonding": "shortest distance across 2.34 Å (Hf–N, the film's atom first); contacts within 1.17 times their covalent radii and 0.7 Å of both atoms' shortest: Hf–N 4.4 per nm² at 2.34–2.42 Å, Te–Nb 12.1 per nm² at 2.69–3.45 Å, Hf–Nb 5.5 per nm² at 2.77–2.98 Å", "structure": {"cell_A": [[5.896, 7.687, 0.0], [-5.896, 7.687, 0.0], [0.0, 0.0, 40.32]], "symbols": "N Nb N Nb N Nb N Nb N Nb N Nb N Nb N Nb N Nb N Nb N Nb N Nb N Nb N Nb N Nb N Nb N Nb N Nb N Nb N Nb N Nb N Nb N Nb N Nb N Nb N Nb N Nb N Nb N Nb N Nb N Nb N Nb N Nb N Nb N Nb N Nb N Nb N Nb N Nb N Nb N Nb N Nb N Nb N Nb N Nb N Nb N Nb N Nb N Nb N Nb N Nb N Nb N Nb N Nb N Nb N Nb Te Hf Te Hf Hf Hf Te Hf Te Te Hf Te Hf Hf Hf Te Hf Te Te Hf Te Hf Hf Hf Te Hf Te Te Hf Te Hf Hf Hf Te Hf Te Te Hf Te Hf Hf Hf Te Hf Te Te Hf Te Hf Hf Hf Te Hf Te", "substrate_atoms": 112, "positions_from_the_learned_potential_A": [[0.0, 10.57, 7.06], [-1.47, 9.09, 7.31], [0.0, 8.53, 8.89], [0.0, 10.72, 9.18], [-1.47, 10.22, 10.8], [0.0, 8.59, 11.11], [-1.47, 8.08, 12.7], [-1.47, 10.29, 13.02], [-0.0, 9.77, 14.6], [-1.48, 8.13, 14.92], [-1.47, 11.5, 16.51], [-0.01, 9.82, 16.82], [-1.47, 9.38, 18.34], [-3.03, 7.76, 18.64], [-4.42, 6.73, 7.06], [0.01, 12.94, 7.31], [1.48, 12.38, 8.89], [-4.42, 6.88, 9.18], [0.0, 14.07, 10.8], [1.48, 12.43, 11.11], [-0.0, 11.92, 12.7], [-0.0, 14.13, 13.02], [-4.42, 5.93, 14.61], [-0.01, 11.99, 14.92], [-0.0, 15.33, 16.48], [-4.42, 5.99, 16.85], [0.09, 13.2, 18.48], [-1.4, 11.48, 18.75], [1.47, 6.73, 7.06], [0.01, 5.25, 7.31], [1.48, 4.69, 8.89], [1.48, 6.88, 9.18], [0.0, 6.38, 10.8], [1.48, 4.75, 11.11], [-0.0, 4.24, 12.7], [0.0, 6.44, 13.02], [1.47, 5.94, 14.64], [0.0, 4.32, 14.94], [-0.01, 7.61, 16.56], [1.47, 6.0, 16.96], [-0.05, 5.53, 18.56], [-1.54, 3.79, 18.75], [2.95, 10.57, 7.06], [1.48, 9.09, 7.31], [2.95, 8.53, 8.89], [2.95, 10.72, 9.18], [1.47, 10.22, 10.8], [2.95, 8.59, 11.11], [1.47, 8.08, 12.7], [1.47, 10.29, 13.02], [2.95, 9.77, 14.6], [1.47, 8.12, 14.93], [1.47, 11.47, 16.5], [2.95, 9.82, 16.82], [1.47, 9.32, 18.35], [-0.06, 7.74, 18.76], [-1.47, 6.73, 7.06], [-2.94, 5.25, 7.31], [-1.47, 4.69, 8.89], [-1.47, 6.88, 9.18], [-2.95, 6.38, 10.8], [-1.47, 4.75, 11.11], [-2.95, 4.24, 12.7], [-2.95, 6.44, 13.02], [-1.48, 5.94, 14.63], [-2.94, 4.3, 14.92], [-2.95, 7.64, 16.48], [-1.49, 6.0, 16.92], [-3.05, 5.52, 18.48], [1.47, 11.4, 18.66], [-2.95, 10.57, 7.06], [-4.42, 9.09, 7.31], [-2.95, 8.53, 8.89], [-2.95, 10.72, 9.18], [1.47, 2.54, 10.8], [-2.95, 8.59, 11.11], [-4.42, 8.08, 12.7], [1.47, 2.6, 13.02], [-2.95, 9.79, 14.6], [-4.42, 8.14, 14.91], [1.47, 3.84, 16.54], [-2.95, 9.87, 16.83], [-4.42, 9.38, 18.31], [-5.81, 7.76, 18.64], [4.42, 6.73, 7.06], [2.95, 5.25, 7.31], [-1.47, 12.38, 8.89], [4.42, 6.88, 9.18], [2.95, 6.38, 10.8], [-1.47, 12.43, 11.11], [2.95, 4.24, 12.7], [2.95, 6.44, 13.02], [4.42, 5.94, 14.63], [2.94, 4.32, 14.94], [2.95, 7.61, 16.56], [4.43, 6.0, 16.92], [2.99, 5.53, 18.57], [1.47, 3.81, 18.82], [0.0, 2.88, 7.06], [4.43, 9.09, 7.31], [0.0, 0.85, 8.89], [0.0, 3.04, 9.18], [-1.47, 2.54, 10.8], [0.0, 0.9, 11.11], [4.42, 8.08, 12.7], [-1.47, 2.6, 13.02], [-0.0, 2.1, 14.6], [4.42, 8.13, 14.92], [-1.48, 3.82, 16.51], [-0.01, 2.18, 16.83], [4.42, 9.38, 18.34], [3.01, 7.74, 18.77], [-0.5, 4.12, 33.26], [-0.5, 13.92, 32.78], [3.43, 8.39, 32.5], [-2.46, 3.32, 31.21], [1.46, 13.47, 30.68], [5.4, 8.23, 30.3], [-0.5, 3.2, 29.04], [-2.46, 5.35, 28.42], [3.43, 7.54, 28.24], [-2.46, 4.03, 25.84], [3.43, 6.21, 25.66], [-0.48, 0.66, 25.07], [-0.56, 3.34, 23.75], [-0.52, 13.44, 23.34], [3.33, 8.53, 23.09], [-2.5, 3.34, 21.44], [-0.25, 5.21, 20.9], [5.02, 7.52, 21.12], [-2.47, 11.8, 33.26], [-2.47, 6.24, 32.78], [-4.43, 8.39, 32.5], [1.47, 3.32, 31.21], [-0.51, 5.78, 30.68], [-2.46, 8.23, 30.3], [-2.46, 10.89, 29.04], [1.47, 5.35, 28.42], [-4.43, 7.54, 28.24], [1.47, 4.03, 25.84], [-4.43, 6.21, 25.66], [-2.48, 8.35, 25.07], [-2.4, 11.03, 23.75], [-2.45, 5.75, 23.34], [-4.43, 8.11, 22.9], [1.46, 3.01, 21.65], [3.19, 5.21, 20.9], [-2.09, 7.52, 21.13], [1.47, 11.8, 33.26], [1.46, 6.24, 32.78], [-0.5, 8.39, 32.5], [-0.5, 11.01, 31.21], [3.42, 5.78, 30.68], [1.47, 8.23, 30.3], [1.47, 10.89, 29.04], [-0.5, 13.04, 28.42], [-0.5, 7.54, 28.24], [-0.5, 11.71, 25.84], [-0.5, 6.21, 25.66], [1.47, 8.38, 25.25], [1.47, 11.04, 23.7], [1.47, 5.77, 23.38], [-0.39, 8.53, 23.09], [-0.47, 11.02, 21.45], [-4.42, 5.84, 20.46], [1.47, 7.58, 21.1]], "relaxed_positions_A": [[0.0, 10.57, 7.06], [-1.47, 9.09, 7.31], [0.0, 8.53, 8.89], [0.0, 10.72, 9.18], [-1.47, 10.22, 10.8], [0.0, 8.59, 11.11], [-1.47, 8.08, 12.7], [-1.47, 10.29, 13.02], [-0.0, 9.77, 14.6], [-1.48, 8.13, 14.92], [-1.48, 11.5, 16.52], [-0.0, 9.81, 16.8], [-1.47, 9.38, 18.32], [-3.02, 7.77, 18.65], [-4.42, 6.73, 7.06], [0.01, 12.94, 7.31], [1.48, 12.38, 8.89], [-4.42, 6.88, 9.18], [0.0, 14.07, 10.8], [1.48, 12.43, 11.11], [0.0, 11.92, 12.7], [0.0, 14.13, 13.02], [-4.42, 5.93, 14.61], [-0.0, 11.99, 14.93], [0.0, 15.32, 16.49], [-4.42, 5.98, 16.85], [0.09, 13.2, 18.48], [-1.39, 11.47, 18.75], [1.47, 6.73, 7.06], [0.01, 5.25, 7.31], [1.48, 4.69, 8.89], [1.48, 6.88, 9.18], [0.0, 6.38, 10.8], [1.48, 4.75, 11.11], [0.0, 4.24, 12.7], [0.0, 6.44, 13.02], [1.47, 5.93, 14.64], [0.0, 4.31, 14.94], [-0.0, 7.6, 16.55], [1.47, 5.99, 16.93], [-0.05, 5.53, 18.55], [-1.56, 3.78, 18.75], [2.95, 10.57, 7.06], [1.48, 9.09, 7.31], [2.95, 8.53, 8.89], [2.95, 10.72, 9.18], [1.47, 10.22, 10.8], [2.95, 8.59, 11.11], [1.47, 8.08, 12.7], [1.47, 10.29, 13.02], [2.95, 9.77, 14.6], [1.47, 8.12, 14.93], [1.47, 11.47, 16.5], [2.95, 9.81, 16.8], [1.47, 9.3, 18.31], [-0.05, 7.76, 18.75], [-1.47, 6.73, 7.06], [-2.94, 5.25, 7.31], [-1.47, 4.69, 8.89], [-1.47, 6.88, 9.18], [-2.95, 6.38, 10.8], [-1.47, 4.75, 11.11], [-2.95, 4.24, 12.7], [-2.95, 6.44, 13.02], [-1.47, 5.93, 14.63], [-2.94, 4.3, 14.93], [-2.95, 7.63, 16.49], [-1.48, 5.99, 16.9], [-3.04, 5.51, 18.47], [1.47, 11.38, 18.68], [-2.95, 10.57, 7.06], [-4.42, 9.09, 7.31], [-2.95, 8.53, 8.89], [-2.95, 10.72, 9.18], [1.47, 2.54, 10.8], [-2.95, 8.59, 11.11], [-4.42, 8.08, 12.7], [1.47, 2.6, 13.02], [-2.95, 9.78, 14.6], [-4.42, 8.13, 14.91], [1.47, 3.83, 16.54], [-2.94, 9.86, 16.81], [-4.42, 9.38, 18.31], [-5.82, 7.77, 18.65], [4.42, 6.73, 7.06], [2.95, 5.25, 7.31], [-1.47, 12.38, 8.89], [4.42, 6.88, 9.18], [2.95, 6.38, 10.8], [-1.47, 12.43, 11.11], [2.95, 4.24, 12.7], [2.95, 6.44, 13.02], [4.42, 5.93, 14.63], [2.95, 4.31, 14.94], [2.95, 7.6, 16.55], [4.43, 5.99, 16.9], [2.99, 5.53, 18.55], [1.47, 3.82, 18.82], [0.0, 2.88, 7.06], [4.43, 9.09, 7.31], [0.0, 0.85, 8.89], [0.0, 3.04, 9.18], [-1.47, 2.54, 10.8], [0.0, 0.9, 11.11], [4.42, 8.08, 12.7], [-1.47, 2.6, 13.02], [-0.0, 2.1, 14.6], [4.43, 8.13, 14.92], [-1.47, 3.81, 16.52], [-0.0, 2.17, 16.81], [4.42, 9.38, 18.32], [3.0, 7.76, 18.75], [-0.5, 4.2, 33.32], [-0.5, 14.01, 32.84], [3.44, 8.47, 32.56], [-2.46, 3.41, 31.28], [1.46, 13.56, 30.75], [5.4, 8.32, 30.37], [-0.49, 3.29, 29.11], [-2.46, 5.44, 28.49], [3.44, 7.62, 28.31], [-2.46, 4.11, 25.91], [3.44, 6.3, 25.73], [-0.49, 0.75, 25.16], [-0.56, 3.41, 23.83], [-0.57, 13.53, 23.4], [3.35, 8.59, 23.13], [-2.48, 3.46, 21.51], [-0.26, 5.27, 20.86], [5.1, 7.6, 21.18], [-2.46, 11.89, 33.32], [-2.46, 6.32, 32.84], [-4.43, 8.47, 32.56], [1.47, 3.41, 31.28], [-0.5, 5.87, 30.75], [-2.46, 8.32, 30.37], [-2.46, 10.98, 29.11], [1.47, 5.44, 28.49], [-4.43, 7.62, 28.31], [1.47, 4.11, 25.91], [-4.43, 6.3, 25.73], [-2.46, 8.43, 25.16], [-2.39, 11.09, 23.83], [-2.39, 5.84, 23.4], [-4.43, 8.2, 23.04], [1.47, 3.12, 21.76], [3.2, 5.27, 20.86], [-2.16, 7.6, 21.18], [1.47, 11.89, 33.32], [1.47, 6.32, 32.84], [-0.49, 8.47, 32.56], [-0.49, 11.1, 31.28], [3.43, 5.87, 30.75], [1.47, 8.32, 30.37], [1.47, 10.98, 29.11], [-0.49, 13.12, 28.49], [-0.49, 7.62, 28.31], [-0.49, 11.8, 25.91], [-0.49, 6.3, 25.73], [1.47, 8.44, 25.27], [1.47, 11.14, 23.73], [1.47, 5.83, 23.42], [-0.41, 8.59, 23.13], [-0.47, 11.14, 21.52], [-4.42, 5.84, 20.43], [1.47, 7.65, 21.15]], "largest_force_eV_per_A": 0.048}, "run_times": ["structure search with the learned potential PET-MAD and D3 (166 atoms): 258 s on 16 vCPUs (AMD EPYC).", "r²SCAN+rVV10 relaxation of a slab in our DFT code, 3 runs (54 to 166 atoms): 80 to 742 s each on 16 vCPUs (AMD EPYC, Intel Xeon).", "r²SCAN+rVV10 single point of a slab in our DFT code (166 atoms): 195 s on 60 vCPUs (Intel Xeon).", "r²SCAN+rVV10 single point of a slab in our DFT code, 2 runs (54 to 112 atoms): 65 to 82 s each on 16 vCPUs (AMD EPYC, Intel Xeon)."]}